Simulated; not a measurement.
{"material": "amorphous Hf₀.₆La₀.₄O₁.₈ on 4H-SiC", "family": "amorphous insulators on GaN and silicon carbide", "design": {"channel": "4H-SiC", "host": "Hf", "guest": "La", "share": 0.4, "nitrogen": 0}, "what": "one cell of amorphous Hf₀.₆La₀.₄O₁.₈", "formula": "Hf21La14O63", "method": "Quenched from the melt with the learned potential PET-MAD, which also gave the vibrations, and relaxed with its cell in r²SCAN (our DFT code). The gap with vibrations is from one snapshot, so its difference from the gap at rest is noisy. A gap is at Γ. It passes over one filled level for every 20 anions, and up to as many empty ones that are spread over fewer than ten atoms. The optical permittivity is from r²SCAN in VASP.", "check_against_measurements": {"summary": "Barriers for holes were compared with 18 photoemission values from three groups, mostly of simple oxides on GaN. A change of insulator within one group's values was 0.63 eV off, against 1.03 eV for predicting no change, but among the metal oxides alone it was hardly better than predicting no change. Barriers for electrons failed the same check (1.6 eV off, no better than no change), and oxynitrides, the interface's own dipole and the other properties are unchecked.", "properties": {"barrier for holes": {"bar": "missed, with an error in a change of 0.63 eV, where 0.5 was allowed and predicting no change gives 1.03", "least_change_taken_as_resolved": "0.65 eV"}}, "failed": {"barrier for electrons": "an error in a change of 1.63 eV, against a bar of 0.50 and 1.60 for predicting no change"}}, "known_limit": "Against 12 measured cases on GaN and SiC, ten of this method's conduction edges were within about 0.8 eV, as often high as low. MgO's was about 3 eV too low, and that of an oxide of Al and Ti 1.5 eV too high. So a change in the barrier for electrons between insulators was no better than predicting none.", "caveats": ["By our own rule, a cell is partly crystallised if its cations' strongest Bragg peak is over half a perfect crystal's. Glassy ones have 0.15 to 0.4 of it, and some lie between.", "The hybrid's gaps of these glasses can miss those of real films by about 2 eV either way. Silica's is 9.9 eV against a measured 8.9 (Afanas'ev and Stesmans, 2000), and MgO's barriers on GaN are 2.3 eV for holes and 0.1 for electrons, against a measured 1.2 and 2.8 (Supardan and colleagues, 2019)."], "quench_ps": 14.1, "partly_crystallised": false, "density_g_cm3": 7.755, "optical_permittivity_zz": 4.044, "gap_ev": {"r2scan": 4.482, "hse06": 5.529, "dielectric_dependent_pbe0": 6.25, "dielectric_dependent_pbe0_with_vibrations": 6.001}, "cations": {"Hf": {"anions_around": 6.048, "median_bond_angstrom": 2.079}, "La": {"anions_around": 7.214, "median_bond_angstrom": 2.507}}, "largest_force_left_ev_angstrom": 0.045, "structure_from_learned_potential": {"lattice_angstrom": [[11.282, 0.0, 0.0], [0.0, 11.282, 0.0], [0.0, 0.0, 11.282]], "sites_fractional": [["O", 0.0837, 0.1273, 0.4739], ["Hf", 0.9065, 0.379, 0.299], ["Hf", 0.5112, 0.34, 0.6832], ["Hf", 0.6207, 0.4248, 0.1863], ["O", 0.2573, 0.2148, 0.3172], ["O", 0.0296, 0.1664, 0.0521], ["O", 0.9196, 0.2795, 0.4437], ["Hf", 0.1853, 0.9562, 0.9078], ["Hf", 0.9928, 0.578, 0.5459], ["La", 0.6762, 0.5946, 0.4844], ["O", 0.2544, 0.2573, 0.5736], ["O", 0.6771, 0.9654, 0.7926], ["Hf", 0.1325, 0.3008, 0.4509], ["La", 0.4939, 0.8013, 0.79], ["O", 0.5669, 0.3437, 0.04], ["O", 0.9995, 0.3138, 0.8616], ["O", 0.2605, 0.4433, 0.4105], ["O", 0.5081, 0.9381, 0.6175], ["Hf", 0.2169, 0.8104, 0.1848], ["O", 0.2052, 0.8016, 0.361], ["La", 0.0936, 0.6572, 0.9469], ["Hf", 0.1799, 0.1692, 0.1662], ["O", 0.1793, 0.9202, 0.6077], ["O", 0.8804, 0.8233, 0.242], ["O", 0.1289, 0.0027, 0.2415], ["La", 0.4319, 0.215, 0.4025], ["O", 0.2613, 0.0477, 0.0479], ["O", 0.4691, 0.6334, 0.4358], ["O", 0.0231, 0.6887, 0.7064], ["Hf", 0.6671, 0.2693, 0.9121], ["O", 0.9701, 0.4568, 0.1241], ["O", 0.874, 0.6951, 0.4701], ["La", 0.5014, 0.7127, 0.1294], ["O", 0.7082, 0.0427, 0.1415], ["O", 0.1699, 0.6305, 0.5382], ["O", 0.2219, 0.7922, 0.8377], ["Hf", 0.9074, 0.0869, 0.5024], ["O", 0.9192, 0.1424, 0.6773], ["O", 0.5459, 0.8606, 0.9882], ["O", 0.6148, 0.4052, 0.5595], ["O", 0.8461, 0.0411, 0.3349], ["La", 0.8135, 0.3293, 0.6295], ["O", 0.6601, 0.2169, 0.7407], ["O", 0.011, 0.5078, 0.3734], ["O", 0.5135, 0.6247, 0.9292], ["Hf", 0.6923, 0.5688, 0.9022], ["O", 0.3598, 0.9989, 0.846], ["O", 0.9847, 0.9221, 0.4721], ["Hf", 0.9803, 0.1331, 0.8393], ["O", 0.8179, 0.1644, 0.9378], ["O", 0.0791, 0.6699, 0.1661], ["La", 0.9258, 0.984, 0.1297], ["O", 0.5978, 0.284, 0.2942], ["O", 0.8632, 0.6454, 0.9317], ["O", 0.3877, 0.274, 0.8246], ["O", 0.8365, 0.5214, 0.61], ["O", 0.5989, 0.4241, 0.8197], ["O", 0.2952, 0.664, 0.102], ["Hf", 0.1537, 0.9624, 0.4197], ["O", 0.3868, 0.8559, 0.2146], ["O", 0.679, 0.6918, 0.7687], ["O", 0.56, 0.049, 0.3607], ["O", 0.4675, 0.5016, 0.1871], ["O", 0.68, 0.5779, 0.0861], ["Hf", 0.8243, 0.8505, 0.4074], ["La", 0.4597, 0.8638, 0.4154], ["Hf", 0.6956, 0.1309, 0.2935], ["La", 0.866, 0.6451, 0.1564], ["O", 0.5546, 0.1282, 0.9604], ["Hf", 0.1867, 0.7601, 0.6641], ["La", 0.3971, 0.4619, 0.9756], ["O", 0.1635, 0.1306, 0.8221], ["Hf", 0.3375, 0.5643, 0.5247], ["O", 0.6599, 0.7848, 0.3817], ["Hf", 0.3797, 0.1485, 0.952], ["O", 0.7327, 0.1617, 0.5068], ["Hf", 0.6425, 0.0547, 0.6336], ["O", 0.4927, 0.1779, 0.6008], ["O", 0.8143, 0.8839, 0.9841], ["Hf", 0.9207, 0.3166, 0.028], ["O", 0.0721, 0.3041, 0.2592], ["O", 0.3775, 0.4571, 0.6585], ["O", 0.3581, 0.7141, 0.6418], ["O", 0.7591, 0.4931, 0.3014], ["O", 0.7782, 0.9471, 0.5664], ["O", 0.2958, 0.2723, 0.0641], ["La", 0.1768, 0.5058, 0.2304], ["O", 0.7861, 0.4028, 0.944], ["O", 0.0602, 0.407, 0.5915], ["O", 0.0099, 0.9577, 0.8538], ["La", 0.1824, 0.3546, 0.755], ["La", 0.8471, 0.8137, 0.7834], ["Hf", 0.6668, 0.9804, 0.9768], ["O", 0.2076, 0.5008, 0.8992], ["O", 0.8143, 0.2758, 0.1791], ["O", 0.3237, 0.0211, 0.4492], ["O", 0.1145, 0.8606, 0.0412], ["La", 0.3154, 0.074, 0.6517]]}, "structure_after_r2scan": {"lattice_angstrom": [[11.232, 0.065, -0.022], [0.065, 11.412, 0.001], [-0.022, 0.001, 11.195]], "sites_fractional": [["O", 0.0812, 0.13, 0.4734], ["Hf", 0.9046, 0.3793, 0.3], ["Hf", 0.5122, 0.3403, 0.6833], ["Hf", 0.6261, 0.4206, 0.1898], ["O", 0.2518, 0.2142, 0.3142], ["O", 0.0265, 0.171, 0.0496], ["O", 0.9124, 0.2786, 0.4416], ["Hf", 0.1885, 0.9507, 0.9069], ["Hf", 0.994, 0.5767, 0.5474], ["La", 0.6771, 0.597, 0.4923], ["O", 0.2546, 0.2579, 0.5694], ["O", 0.672, 0.9674, 0.7966], ["Hf", 0.1303, 0.3014, 0.4484], ["La", 0.4917, 0.8027, 0.7923], ["O", 0.573, 0.3394, 0.0445], ["O", 0.0011, 0.3135, 0.8524], ["O", 0.262, 0.4407, 0.4062], ["O", 0.5066, 0.9409, 0.6192], ["Hf", 0.2143, 0.8037, 0.1897], ["O", 0.2099, 0.8063, 0.3698], ["La", 0.0962, 0.6551, 0.9439], ["Hf", 0.1769, 0.1676, 0.1617], ["O", 0.1814, 0.9217, 0.6101], ["O", 0.8716, 0.8249, 0.2415], ["O", 0.1251, 0.0027, 0.2402], ["La", 0.4258, 0.2182, 0.4024], ["O", 0.2596, 0.0461, 0.0471], ["O", 0.47, 0.6284, 0.427], ["O", 0.0263, 0.6903, 0.7079], ["Hf", 0.669, 0.2666, 0.9138], ["O", 0.982, 0.465, 0.1101], ["O", 0.8782, 0.694, 0.4682], ["La", 0.5001, 0.7045, 0.1321], ["O", 0.7066, 0.0527, 0.1425], ["O", 0.1705, 0.6266, 0.5384], ["O", 0.2286, 0.7883, 0.8344], ["Hf", 0.9067, 0.086, 0.5048], ["O", 0.9207, 0.1419, 0.679], ["O", 0.5477, 0.8574, 0.9949], ["O", 0.6199, 0.4075, 0.5649], ["O", 0.8449, 0.0393, 0.336], ["La", 0.8182, 0.3308, 0.6349], ["O", 0.6605, 0.2184, 0.7405], ["O", 0.011, 0.5032, 0.373], ["O", 0.5154, 0.6261, 0.929], ["Hf", 0.6944, 0.5689, 0.9002], ["O", 0.3625, 0.9937, 0.8457], ["O", 0.9854, 0.9234, 0.475], ["Hf", 0.9841, 0.1333, 0.8422], ["O", 0.8214, 0.1675, 0.9359], ["O", 0.08, 0.6719, 0.1774], ["La", 0.9208, 0.9878, 0.1321], ["O", 0.5989, 0.2824, 0.2996], ["O", 0.8612, 0.6499, 0.933], ["O", 0.3853, 0.2725, 0.8204], ["O", 0.8398, 0.5233, 0.6174], ["O", 0.5886, 0.4224, 0.8264], ["O", 0.2928, 0.6576, 0.1039], ["Hf", 0.1529, 0.9668, 0.4195], ["O", 0.3856, 0.8472, 0.2161], ["O", 0.6783, 0.6921, 0.7644], ["O", 0.5539, 0.0466, 0.3624], ["O", 0.4689, 0.4958, 0.1837], ["O", 0.6844, 0.5704, 0.0856], ["Hf", 0.8251, 0.8498, 0.4114], ["La", 0.4537, 0.8602, 0.4208], ["Hf", 0.6889, 0.1275, 0.3043], ["La", 0.8684, 0.6447, 0.1624], ["O", 0.55, 0.1293, 0.9577], ["Hf", 0.1892, 0.7609, 0.6597], ["La", 0.4046, 0.4585, 0.9728], ["O", 0.1701, 0.1301, 0.827], ["Hf", 0.339, 0.563, 0.5193], ["O", 0.6587, 0.7882, 0.3966], ["Hf", 0.3736, 0.1475, 0.9475], ["O", 0.7304, 0.1583, 0.5058], ["Hf", 0.6409, 0.0553, 0.6356], ["O", 0.4929, 0.1796, 0.5997], ["O", 0.8135, 0.891, 0.9842], ["Hf", 0.924, 0.3268, 0.0202], ["O", 0.0665, 0.3033, 0.254], ["O", 0.3776, 0.4566, 0.6533], ["O", 0.362, 0.7171, 0.6307], ["O", 0.7585, 0.4964, 0.3079], ["O", 0.7797, 0.9477, 0.5722], ["O", 0.2934, 0.2696, 0.0621], ["La", 0.18, 0.4999, 0.2217], ["O", 0.7897, 0.4039, 0.9233], ["O", 0.0573, 0.4044, 0.5902], ["O", 0.0133, 0.9591, 0.8541], ["La", 0.184, 0.3543, 0.7537], ["La", 0.8448, 0.8169, 0.7868], ["Hf", 0.6606, 0.9813, 0.9813], ["O", 0.2102, 0.4993, 0.8991], ["O", 0.8087, 0.3014, 0.1651], ["O", 0.3215, 0.0244, 0.4482], ["O", 0.1201, 0.8549, 0.0403], ["La", 0.316, 0.0749, 0.6514]]}, "run_times": ["r²SCAN and HSE06 on the channel's crystal in our DFT code (8 atoms): 8 s on 16 vCPUs (Intel Xeon).", "melt, quench and vibrations of the glass with PET-MAD, 6 runs (98 atoms): 1,473 to 1,861 s each on 4 vCPUs (AMD EPYC).", "r²SCAN relaxation of the glass in our DFT code, 6 runs (98 atoms): 194 to 507 s each on 16 vCPUs (AMD EPYC, Intel Xeon).", "levels of the glass in our DFT code, once with HSE06 and twice with dielectric-dependent PBE0, 6 runs (98 atoms): 481 to 1,260 s each on 16 vCPUs (AMD EPYC, Intel Xeon).", "melt and quench of the insulator on the channel with PET-MAD, 10 runs (264 atoms): 728 to 1,392 s each on 16 vCPUs (AMD EPYC, Intel Xeon).", "r²SCAN relaxation of the stack in our DFT code, 10 runs (360 atoms): 222 to 858 s each on 16 vCPUs (AMD EPYC, Intel Xeon)."]}